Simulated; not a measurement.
{"formula": "Co2Ni3", "space_group": "C2/m", "property": "relaxed structure and formation energy", "method": {"name": "r²SCAN", "program": "dft", "known_error": "On magnetic metals in our tests, it missed measured formation enthalpies by 0.08 eV per atom and volumes by 2% on average. Its competing phases and elements may have used any of our builds. Put on one zero, their energies agreed within 0.13 meV per atom in nine of ten, but about one magnetic run in fifty ended in another state."}, "notes": ["A learned potential took the relaxation's first steps, and DFT finished it. No distortion of lower symmetry was looked for, except any that an order of spins or orbitals brings, so the crystal may be unstable against one.", "The hull is built from a list of measured and predicted phases of these elements, in the same method. Most of those were relaxed by a learned potential and then loosely by DFT, which in a few left the potential's cell as it was.", "In our tests the cohesive energies of 22 transition metals missed by 0.4 eV per atom on average, and a compound carries its elements' errors in proportion.", "The states at the Fermi level are averaged over about 0.1 eV.", "A label such as Co1 counts that element's sites, in the structure's order.", "The formation energy is relative to ferromagnetic fcc Co (lower in r²SCAN than its usual form) and ferromagnetic fcc Ni.", "r²SCAN puts the magnetic metals Cr, Fe and Co too low in energy beside many of their compounds, so one that has been made can seem unstable, most of all where that element is among its competing phases. In our tests, the formation energies of CoSb, Co₂P, Zr₂Co, HfCo₂, FeGe, FeSi and Cr₃Si lay about 0.1 to 0.2 eV per atom above measured ones, but those of Pt's alloys with Cr or Fe (CrPt₃, FePt, FePt₃ and Fe₃Pt) lay about as far below.", "r²SCAN can give a metal moments that are too large, or that the real one lacks, and can choose the wrong order."], "structure": {"cell": {"a": 12.399, "b": 2.424, "c": 7.608, "beta": 109.54}, "sites": [["Co", "4i", 0.1929, 0, 0.3607], ["Co", "4i", 0.2902, 0, 0.1424], ["Ni", "4i", 0.0193, 0, 0.7634], ["Ni", "4i", 0.3983, 0, 0.9281], ["Ni", "4i", 0.4023, 0, 0.4623]], "relaxed_in": "r²SCAN", "before_relaxation": {"source": "a calculated one from the Alexandria database", "space_group": "C2/m", "cell": {"a": 12.471, "b": 2.45, "c": 7.707, "beta": 109.93}, "sites": [["Co", "4i", 0.1933, 0, 0.362], ["Co", "4i", 0.2887, 0, 0.1423], ["Ni", "4i", 0.0207, 0, 0.7634], ["Ni", "4i", 0.3973, 0, 0.9271], ["Ni", "4i", 0.4016, 0, 0.4632]]}}, "values": {"formation_energy_eV_per_atom": 0.091, "energy_above_hull_meV_per_atom": 110, "cohesive_energy_eV_per_atom": 4.59, "band_gap_eV": 0.0, "states_at_fermi_level_per_eV_per_atom": 0.99, "unenhanced_sommerfeld_coefficient_mJ_per_K2_per_mol_of_atoms": 2.32, "density_g_per_cm3": 9.06, "volume_Å3_per_atom": 10.78, "magnetic_order": "ferromagnetic", "kind_of_order_is_decided_in_this_method": true, "net_moment_μB_per_formula_unit": 5.82, "dimensions_of_bonding": 3, "is_polar": false, "nearest_neighbours_Å": {"Ni–Ni": 2.3, "Co–Co": 2.36}, "neighbours": {"Co1": "5 Co (1 at 2.36, 2 at 2.42 and 2 at 2.44 Å) and 6 Ni at 2.40 to 2.48 Å", "Co2": "5 Co (1 at 2.36, 2 at 2.39 and 2 at 2.42 Å) and 6 Ni at 2.36 to 2.54 Å", "Ni1": "10 Ni at 2.42 to 2.57 Å and 3 Co (1 at 2.48 and 2 at 2.54 Å)", "Ni2": "7 Ni at 2.39 to 2.56 Å and 5 Co (3 at 2.43 and 2 at 2.53 Å) [anticuboctahedron]", "Ni3": "7 Ni at 2.30 to 2.57 Å and 4 Co (1 at 2.36, 2 at 2.40 and 1 at 2.45 Å)"}, "lowest_mixture_of_other_formulas": [{"formula": "CoNi", "space_group": "Pmma", "share_of_atoms": 0.743, "formation_energy_eV_per_atom": -0.024, "structure_is_from": "our own calculations"}, {"formula": "CoNi8", "space_group": "I4/mmm", "share_of_atoms": 0.257, "formation_energy_eV_per_atom": -0.007, "structure_is_from": "Alexandria"}], "energy_above_that_mixture_meV_per_atom": 110}, "measured": ["Measured on Co0.4Ni0.6 (alloy, Fm-3m): density 9 g/cm³ (film, electrodeposited)."], "notes_on_the_results": {"notes": ["Another structure of this formula, one from Alexandria in space group I4/mmm, lies 102 meV per atom below the crystal. That structure has a formation energy of −0.011 eV per atom and 10.6 Å³ per atom, and is listed with 5 atoms in its primitive cell. On its own mesh of k-points, that structure's gap is zero in r²SCAN."]}, "run_times": {"relaxation_and_ground_state": ["The learned potential PET-OMat, first guess at the structure, which DFT may not use (10 atoms): 7 s on 4 vCPUs (Intel Xeon).", "r²SCAN single point, 2 runs (10 atoms): 19 s (90 k-points, spin-polarised) and 32 s (300 k-points, light settings) on 4 vCPUs (Intel Xeon).", "r²SCAN single point, 50 runs (spin-polarised): from 5 s (10 atoms, 300 k-points, light settings) to 74 s (10 atoms, 875 k-points) on 16 vCPUs, summing to 20 min.", "r²SCAN relaxation, 5 runs (spin-polarised): from 21 s to 1.7 min (both of those: 10 atoms, 400 k-points, 6 steps) on 16 vCPUs, summing to 5.5 min.", "r²SCAN single point (10 atoms, 300 k-points, spin-polarised, light settings): 5.5 min on 16 vCPUs (Intel Xeon).", "r²SCAN single point with band energies, 2 runs (10 atoms, 875 k-points, bands at 257 k-points, spin-polarised): 46 s to 2.2 min each on 16 vCPUs.", "Together these used 9.1 vCPU-hours."]}}